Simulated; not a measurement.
{"formula": "La2Cu(SeO3)4", "space_group": "P2_1/c", "property": "altermagnetism and spin splitting", "method": {"name": "r²SCAN+U (U = 3 eV on Cu)", "program": "dft", "known_error": "Its classing of a given order agreed with a second analysis for all 137 antiferromagnets in our tests, and r²SCAN overstated the largest splitting by 40% in the one metal that we set against photoemission (Yang et al., arXiv:2405.12575)."}, "notes": ["In the calculated order, spins are opposed in all of the Cu–Cu pairs at 5.53 Å and in none at 7.15 Å. The real crystal's pattern can be another.", "A mean splitting is over a k-mesh with points where symmetry allows no splitting, which in our tests made it typically 5% too low, and can hide most of a small one.", "The search can miss an order that alternates from cell to cell, which would be no altermagnet. In our tests on 166 altermagnets that such a search had put below all other sorts of order, a missed one cut that lead by over 25% in a quarter of them, and lay below the altermagnet in two.", "The remaining notes are on the crystal's structure and ground state.", "In our tests on ten oxides and oxychlorides of divalent Cu, the gap in r²SCAN with a U missed measured ones by 0.4 eV on average, and was from 1.0 too narrow to 0.4 too wide.", "r²SCAN+U can choose the wrong magnetic order, or give one to a crystal that really has none."], "caution": "Some of these results are doubtful; see the notes after them.", "values": {"is_altermagnet": true, "largest_spin_moment_within_a_sphere_μB": 0.7, "wave_type": "d", "mean_splitting_in_the_top_1_eV_of_filled_states_eV": 0.007, "mean_splitting_in_the_bottom_1_eV_of_empty_states_eV": 0.001, "largest_splitting_in_those_filled_states_eV": 0.065, "is_clearly_below_other_sorts_of_order": false, "best_other_order_less_best_altermagnet_meV_per_magnetic_atom": 0.0}, "structure": {"cell": {"a": 10.631, "b": 7.149, "c": 8.437, "beta": 110.7}, "sites": [["La", "4e", 0.4158, 0.1682, 0.2631], ["Cu", "2a", 0, 0, 0], ["Se", "4e", 0.1279, 0.1713, 0.371], ["Se", "4e", 0.311, 0.6803, 0.3678], ["O", "4e", 0.0562, 0.1129, 0.8298], ["O", "4e", 0.1439, 0.1283, 0.1771], ["O", "4e", 0.2937, 0.2171, 0.4698], ["O", "4e", 0.3465, 0.6156, 0.5707], ["O", "4e", 0.3811, 0.5134, 0.2803], ["O", "4e", 0.4382, 0.6555, 0.9068]], "relaxed_in": "r²SCAN+U (U = 3 eV on Cu)", "starting_structure": "a calculated one from the Materials Project"}, "ground_state": {"method": "r²SCAN+U", "program": "dft", "energy_above_hull_meV_per_atom": 0, "magnetic_order": "antiferromagnetic"}, "notes_on_the_results": {"notes": ["It is an altermagnet, of d-wave type. No translation or inversion takes one spin's atoms to the other's, but a twofold screw rotation does. So the two spins' bands are split, with a sign that changes across two surfaces through Γ. Of the orders that were searched, the best that isn't an altermagnet lies within 0.5 meV per Cu of it, which is too close to rank. That compares the best order of each sort on the structure and k-points of the search's rougher runs, and so leaves out what each gains by relaxing. Some planes of its magnetic atoms lie 9.9 Å apart, and with the spins reversed in every other period across those it would be no altermagnet. With no atom moved, that order lies within 0.5 meV per Cu of it, which is too close to rank. The energy that is given for the best other order counts that one too.", "The splittings leave out spin–orbit coupling, and are between each band and the same band of the other spin at its k-point. The largest splitting found in the top 1 eV of the filled states is 0.065 eV, between −0.08 and −0.02 eV from the valence top, at a point near k = (0.19, 0.25, −0.25). Bands are paired in order of energy, which understates a splitting where they cross. Here k is in the reciprocal axes of the conventional cell."]}, "run_times": {"this_property": ["r²SCAN+U single point, 2 runs (spin-polarised): 22 s (76 atoms, 12 k-points) and 25 s (38 atoms, 24 k-points) on 16 vCPUs (AMD EPYC)."]}}